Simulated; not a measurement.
{"formula": "CsYTiSe4", "space_group": "P2_1/m", "property": "band gap", "method": {"name": "HSE06, without phonons or spin–orbit coupling, but for the values that name the coupling", "program": "dft", "known_error": "In our tests on 150 semiconductors to which it gave 1 to 4 eV, HSE06 missed the measured gap by 0.3 eV on average, and was up to about 1 eV too narrow in ionic ones."}, "notes": ["HSE06's band edges were sought on its k-mesh, at points where the ground state's bands lie at or near their edges, and where its own levels pointed to a narrower gap. So a place that symmetry doesn't fix is usually taken from those bands, and is only rough.", "Coordinates of k are in the reciprocal axes of the conventional cell."], "values": {"band_gap_eV": 2.53, "gap_type": "indirect, but nearly direct", "valence_top_at": "zone-boundary point k = (0.5, 0, 0)", "conduction_bottom_at": "near k = (0.36, 0, −0.03)", "least_direct_gap_eV": 2.55, "least_direct_gap_at": "near k = (0.36, 0, −0.03)", "band_gap_with_spin_orbit_eV": 2.52}, "structure": {"cell": {"a": 6.749, "b": 7.034, "c": 9.751, "beta": 109.64}, "sites": [["Cs", "2e", 0.2471, 0.25, 0.4431], ["Y", "2e", 0.2841, 0.25, 0.9557], ["Ti", "2e", 0.7247, 0.25, 0.8358], ["Se", "2e", 0.9285, 0.25, 0.6814], ["Se", "2e", 0.9479, 0.25, 0.0768], ["Se", "4f", 0.4798, 0.5075, 0.801]], "relaxed_in": "r²SCAN+rVV10", "starting_structure": "a calculated one from the Alexandria database"}, "ground_state": {"method": "r²SCAN+rVV10", "program": "dft", "energy_above_hull_meV_per_atom": 42, "band_gap_eV": 1.94, "magnetic_order": "none"}, "notes_on_the_results": {"notes": ["At their nearest, the two edges' k-points lie 0.14 Å⁻¹ apart.", "The gap with spin–orbit coupling is HSE06's, less the 0.01 eV that the coupling takes from the gap in r²SCAN on this structure."]}, "run_times": {"this_property": ["HSE06 single point with band energies (14 atoms, 24 k-points, bands at 6 k-points): 40 s on 16 vCPUs (Intel Xeon).", "r²SCAN single point, 2 runs (14 atoms): 14 s (24 k-points) and 49 s (90 k-points) on 4 vCPUs (Intel Xeon).", "r²SCAN single point with band energies, 2 runs (14 atoms, 24 k-points): 25 s (bands at 72 k-points) and 42 s (bands at 40 k-points) on 16 vCPUs (Intel Xeon).", "r²SCAN single point with band energies (14 atoms, 24 k-points, bands at 20 k-points): 26 s on 4 vCPUs (Intel Xeon).", "r²SCAN+SOC single point with band energies (14 atoms, 24 k-points, with a search for the band edges over many further k-points): 33 s on 16 vCPUs (Intel Xeon).", "Together these used 43 vCPU-minutes.", "Of these, the runs added for a study of the band edges with spin–orbit coupling (methods run: r²SCAN, r²SCAN+SOC) used 33 vCPU-minutes.", "A calculation may also rest on runs that weren't added for it."]}}